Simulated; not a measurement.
{"formula": "NbON", "space_group": "P2_1/c", "property": "electric field gradients and quadrupole couplings", "method": {"name": "r²SCAN", "program": "dft", "known_error": "In our tests on 74 crystals, 83 quadrupole couplings of various elements lay typically 10% from the measured ones, and within 25% four times in five, though small ones can be far off."}, "notes": ["The gradients are for atoms at rest. Vzz is the tensor's principal value of largest size. A coupling is the size of eQVzz/h, for the isotope's tabulated quadrupole moment Q (Stone, IAEA, INDC(NDS)-0833, 2021).", "The remaining notes are on the crystal's structure and ground state.", "The gap in r²SCAN is typically 20 to 30% too narrow, by our tests."], "caution": "Some of these results are doubtful; see the notes after them.", "structure": {"cell": {"a": 4.982, "b": 5.04, "c": 5.196, "beta": 99.71}, "sites": [["Nb", "4e", 0.2074, 0.0482, 0.2804], ["O", "4e", 0.4393, 0.1781, 0.6504], ["N", "4e", 0.0549, 0.745, 0.5252]], "relaxed_in": "r²SCAN", "starting_structure": "a measured one from the Crystallography Open Database"}, "values": {"sites": {"Nb": {"Vzz_1e21_V_per_m2": -5.01, "asymmetry": 0.86, "Vzz_axis": "at 60° to its shortest bond (to O)", "isotope": "93Nb", "quadrupole_coupling_size_MHz": 38.8, "highest_NQR_line_MHz": 6.05}, "O": {"Vzz_1e21_V_per_m2": -2.79, "asymmetry": 0.94, "isotope": "17O", "quadrupole_coupling_size_MHz": 1.73, "highest_NQR_line_MHz": 0.461}, "N": {"Vzz_1e21_V_per_m2": 1.15, "asymmetry": 0.43, "isotope": "14N", "quadrupole_coupling_size_MHz": 0.569, "highest_NQR_line_MHz": 0.489}}}, "ground_state": {"method": "r²SCAN", "program": "dft", "energy_above_hull_meV_per_atom": 0, "magnetic_order": "none"}, "notes_on_the_results": {"notes": ["By Löwdin's projections, Nb's d orbitals hold 3.18 electrons, and dxy + dx²−y² − (dxz + dyz)/2 − dz² is −0.05, with z along the axis of Vzz. These counts move charge from anions to cations, so they compare only between sites with like neighbours, and to about 0.03 electron. A positive imbalance makes Vzz more positive, but uneven p orbitals, which aren't counted, often outweigh it.", "Where the asymmetry is near 1, Vzz's sign and axis say little."]}, "run_times": {"this_property": ["r²SCAN single point with electric field gradients (12 atoms, 280 k-points): 7 s on 4 vCPUs (AMD EPYC).", "r²SCAN single point (12 atoms, 280 k-points): 10 s on 4 vCPUs (AMD EPYC).", "Together these used 68 vCPU-seconds."]}}